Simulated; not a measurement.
{"film": "amorphous In–Ga–Zn oxide (In:Ga:Zn = 1:2:1)", "defect": "one added H", "series": "Added H atoms in amorphous In–Ga–Zn oxide (In:Ga:Zn = 1:2:1), from site to site", "method": "Plane-wave PAW DFT in our DFT code, at the one k-point (¼, ¼, ¼) and at the film's own fixed lattice. r²SCAN found the structures, with the middle of a smooth cutoff at 330 eV in the searches and then at 540 eV. HSE06, DD-PBE0 and HISS are single points at those structures, at 510 eV. DD-PBE0 has 1/ε∞ = 0.287 of exact exchange, by the film's calculated ε∞, and HISS is a double range-separated hybrid. An even number of electrons was relaxed without spin, and then tested for a lower magnetic state in r²SCAN, but in the hybrids only at saddles with a narrow gap. \"HSE06, relaxed\" is no single point, but has each structure converged again in HSE06. At each charge DFT relaxed starting structures about the site, and for a full shell that stayed there a learned potential proposed more. The lowest form at the site was taken, which needn't be the lowest in the cell. Where hops were searched, it then settled, step by step, into any lower minimum that it reaches with its electrons kept, either over less than 0.2 eV or, if that minimum is no hop away, by a way no higher than its lowest hop. Values are for the settled form unless they say otherwise. H was searched throughout one sphere, of radius 3.5 Å about an O, so its forms lie at different places. At +1 it's a hydroxyl. At −1 it was searched as H⁻ on metal, and separately as a hydroxyl beside two electrons that metals trap within 4.2 Å of the H, and a level takes the lower of those in each method unless it says otherwise. That second search mostly began by drawing two metals together as the O between them made way. It had no learned potential, hops or settling, so how fast its form arises is unknown, and charge 0 wasn't started from it. A formation energy has the Fermi level at the conduction edge, counts O from ½O₂ and H from ½H₂ at rest, and has Kumagai and Oba's correction for a charge's images. A level (q/q′) is the Fermi level at which those charges tie. Levels are counted from the same method's conduction edge in the perfect cell, with its atoms at rest, so a negative one is in the gap and a positive one in the band. That edge is at Γ, from a 2×2×2 mesh. Electrons that spread over more than a quarter of the atoms are the band's, and give no value. Atoms' shares and charges, lengths and harmonic wavenumbers are r²SCAN's. A free energy adds the ideal gas and three modes for each atom that comes or goes, and no other change in the film's vibrations or edges. To see whether the glass itself had relaxed, each full shell's form was undone, with any missing O put back in the best of up to 25 holes. A form one hop away wasn't, and may include such a gain. It's the end of one of the lowest few hops, and others may end lower. In, Ga and Zn count as bonded to O within 2.65, 2.35 and 2.5 Å, and to H within 2.45, 2.2 and 2.25. A bond to O is broken or made if it passes that by 0.15 Å on both sides. Coordinates are in Å from the O, the vacant site, the H or the middle of two H.", "film's_making": "The film is modelled by 8 cubic, periodic and stoichiometric cells of 171 atoms, with no surface and no hydrogen of their own. A learned potential cooled each from a melt, at 10 K/ps from 1,900 to 700 K, at no pressure. r²SCAN relaxed the cells to zero pressure, though a cube keeps a shear stress of about 1 GPa, and aged them: it put a vacancy (neutral, and +2) or a proton at each O, or a hydride beside each metal atom, relaxed, undid that and relaxed again, and kept any form that was over 0.04 eV lower with no O–O or metal–metal bond. A wider search can still find lower ones. A sputtered or ALD film isn't made so, and its structure may differ.", "known_errors": "At 34 sites r²SCAN's search was repeated with twice the effort and another seed. Of their 60 forms, 49 kept their energy within 0.05 eV. Seven came out lower, by up to 0.4 eV (about 30% of r²SCAN's gap), and four higher, by up to 0.75. Forms in five compositions were relaxed again in cells eight times as large, in r²SCAN at the lower cutoff and with no new search. Some bare vacancies then gave their electrons to the band, and fell by 0.4 to 1.5 eV (30% of r²SCAN's gap or more), so the small cell can hold forms that a film wouldn't. They were all three neutral ones whose filled level lay within 0.3 eV of the conduction edge, three of 13 from there to 0.7, and seven of nine at +1 within 0.6, but none of 13 deeper forms. With electrons kept at the defect, 39 levels moved by 0.05 eV (root mean square; 4% of that gap), and 81 formation energies by 0.06, but 20 others, in which more than five atoms move over 0.5 Å, by 0.18 (15%). At the same structures, 16 r²SCAN levels differed in VASP by 0.04 eV, and 40 formation energies by 0.07 (root mean squares; 3 and 5% of the gap). From each method's conduction edge, 29 levels lay on average 0.57 eV higher in r²SCAN than in the RPA with G₀W₀'s edge, and 0.40 higher in HSE06 (19 and 14% of G₀W₀'s gap). DD-PBE0's and HISS's differed from the RPA's by 2 and 5% of it (root mean squares), though their gaps are 17% wider. Those tests were made before the hydroxyl was searched at −1. With about twice the starts its energy stayed within 0.05 eV at 17 of 24 sites, fell at six, by up to 0.3 eV (about 25% of r²SCAN's gap), and rose at one, by 0.4. A site then also starts from the whole cell's other minima, which lowered about one in eight, by a median of 0.3 eV and up to 1.2. Others may be missed by as much. In cells eight times as large, 20 forms with two electrons trapped beside one H were relaxed again too. Five of the nine whose filled level lay over r²SCAN's conduction edge or within 0.3 eV of it gave them to the band, but none of 11 deeper ones. With their electrons kept, their levels moved by 0.05 eV (root mean square; 3% of r²SCAN's gap). With the hydroxyl, 13 r²SCAN levels differed in VASP by 0.02 eV (2% of the gap), and 11 lay on average 0.57 eV over the RPA's, HSE06's 0.36 over, DD-PBE0's 0.04 under and HISS's 0.06 over (19, 12, 1 and 2% of G₀W₀'s gap). The correction for images puts its whole charge at the H, which by a model of two point charges lowers its level by about 0.02 eV.", "lab_check": "We found no measured thermodynamic level or formation energy of this defect in an amorphous film, so those and their trends with composition are unchecked. r²SCAN and HSE06 make H a shallow donor in crystalline ZnO, In₂O₃ and β-Ga₂O₃, as H or muonium is observed to be, while DD-PBE0 and HISS put its (+1/−1) level 0.3 eV under β-Ga₂O₃'s conduction edge. In dense amorphous InGaZnO₄ each method makes the lowest H⁺ stabler than the lowest H⁻ up to the conduction edge, in all eight cells, and in HSE06 no neutral atom was stable at any of 58 sites, as measured carriers and muons imply. A hydroxyl beside two trapped electrons, which was searched after that check, is stabler than the cell's lowest H⁺ at the edge in one of them in DD-PBE0 and HISS, and in none in r²SCAN or HSE06. With no bar set, H⁻'s filled level there (at the 50 or so sites where it stood out from the valence band) was on average 27% shallower in HSE06 than a measured state that grows with H but may be OH's, and 3 to 6% deeper in HISS and DD-PBE0. Five of hydrogen's harmonic wavenumbers in crystalline ZnO and In₂O₃ were 5.3% from measured ones in r²SCAN (root mean square, with the stretches' anharmonicity taken out), which just misses our bar of 5%. HSE06's gap of amorphous InGaZnO₄ is 21% under measured ones, and DD-PBE0's and HISS's are 8 to 9% over.", "cell": {"atoms": "In18 Ga36 Zn18 O99", "side_Å": 12.86, "film's_density_g/cm³": 5.66}, "site": "cell 1, site 132, an O that was chosen at random, apart from its cell's others", "cell's_gap_eV": {"r²SCAN": 1.49, "HSE06": 2.67, "DD-PBE0": 3.74, "HISS": 3.58, "HSE06, relaxed": 2.74}, "calculated_static_permittivity_in_the_correction": 12.2, "charges": [{"charge": "+1", "starting_structures": "58, of which 10 went to another place or bonding", "hydrogen_is": "a hydroxyl", "hydrogen": [{"nearest_O_Å": 0.981, "next_O_Å": 1.98, "between_those_O_Å": 2.9, "nearest_O's_metals": "Ga at 2.03 Å (5 O), Ga at 2.05 Å (5 O), Zn at 2.22 Å (5 O)", "Bader_charge_e": 0.6}], "from_the_chosen_site_Å": 2.65, "film's_change": {"furthest_move": "O by 0.43 Å"}, "atoms_within_3.5_Å_xyz": "H 0.00 0.00 0.00; O 0.18 0.46 0.85; O 0.12 -1.52 -1.27; O -1.08 1.42 -1.26; Ga -0.81 2.20 0.40; Ga 0.50 -1.18 2.01; Zn 2.21 1.02 0.15; O -1.15 -1.93 1.39; O 2.15 -1.15 1.02; Ga -1.31 -2.32 -0.44; O 2.30 0.06 -1.59; Zn 0.77 -0.37 -2.79; Ga -2.64 0.43 -1.33; O 1.05 2.82 0.46; In 2.10 -2.06 -0.88; O -2.76 -1.37 -1.12; O -2.48 1.82 1.17", "H's_wavenumbers_cm⁻¹": [3434, 1053, 913], "formation_energy_eV": {"r²SCAN": -0.85, "HSE06": -0.67, "DD-PBE0": -0.24, "HISS": -0.36, "HSE06, relaxed": -0.63}, "of_which_the_images'_correction_in_r²SCAN_eV": 0.12}, {"charge": "0", "searched_without": "any start from the hydroxyl beside trapped electrons, which with one electron may be a form too, and the lowest", "starting_structures": "2, of which 2 gave electrons to the conduction band", "no_form": "r²SCAN found none here, and the hybrids weren't tried."}, {"charge": "−1", "searched_as": "H⁻ on metal", "starting_structures": "45, of which 4 went to another place or bonding and 15 gave electrons to the conduction band", "hydrogen_is": "H on metal", "hydrogen": [{"nearest_O_Å": 2.387, "its_metals": "Ga at 1.65 Å (4 O), In at 2.13 Å (5 O), In at 2.44 Å (5 O)", "Bader_charge_e": -0.48}], "from_the_chosen_site_Å": 2.08, "film's_change": {"furthest_move": "O by 1.15 Å", "move_over_0.5_Å": "4 O and 1 Zn", "bonds_broken": "1 Ga–O and 3 Zn–O", "bonds_made": "2 Zn–O"}, "atoms_within_3.5_Å_xyz": "H 0.00 0.00 0.00; Ga -0.25 -0.24 1.62; In -1.81 -0.82 -0.76; O -0.16 -1.91 -1.43; O -2.16 0.42 0.98; O 1.66 0.33 1.75; In 1.94 1.47 -0.21; O 0.18 2.60 0.42; O -0.08 -2.10 1.62; O -1.67 1.23 -1.69; Zn -1.67 2.26 -0.04; In 1.07 -2.83 -0.01; O 3.16 -0.23 -0.28; O -0.55 0.60 3.22; O 1.78 1.72 -2.29; Zn -0.27 1.69 -2.91; Ga 3.03 -0.94 1.42", "H's_wavenumbers_cm⁻¹": [1534, 1064, 835], "highest_filled_Kohn–Sham_level_with_over_8%_on_H,_where_near_or_over_the_valence_edge_eV": {"r²SCAN": -1.45, "HSE06": -2.36, "DD-PBE0": -3.38, "HISS": -3.18, "HSE06, relaxed": -2.4}, "formation_energy_eV": {"r²SCAN": 1.16, "HSE06": 0.95, "DD-PBE0": 0.46, "HISS": 0.46, "HSE06, relaxed": 0.92}, "of_which_the_images'_correction_in_r²SCAN_eV": 0.1, "a_lower_form_one_hop_away": {"hop": "H moves among the metals", "barrier_in_r²SCAN_eV": 0.34, "formation_energy_eV": {"r²SCAN": 0.9, "HSE06": 0.76, "DD-PBE0": 0.3, "HISS": 0.37, "HSE06, relaxed": 0.71}}, "to_add_for_a_free_energy_eV": {"for its H, against 0.05 bar of H₂": {"100 °C": 0.33}}}, {"charge": "−1", "searched_as": "a hydroxyl beside two trapped electrons", "starting_structures": "95, of which 43 gave electrons to the conduction band, 17 went to another place or bonding and 6 trapped their charge elsewhere in the film", "hydrogen_is": "a hydroxyl", "hydrogen": [{"nearest_O_Å": 0.971, "next_O_Å": 2.02, "between_those_O_Å": 2.91, "nearest_O's_metals": "Ga at 1.92 Å (5 O), Zn at 2.07 Å (5 O)", "Bader_charge_e": 0.57}], "trapped_electrons": {"of_the_highest_filled_level": "In with 3 O has 28% (and gains 0.92 e), Zn with 3 O has 13% (and gains 0.21 e)", "closest_of_those_metals": "In–Zn at 2.76 Å, against 3.36 in the perfect film"}, "from_the_chosen_site_Å": 2.82, "film's_change": {"furthest_move": "O by 2.03 Å", "move_over_0.5_Å": "4 O, 1 In and 1 Zn", "bonds_broken": "5 In–O and 4 Zn–O", "bonds_made": "2 In–O, 2 Ga–O and 1 Zn–O"}, "atoms_within_3.5_Å_xyz": "H 0.00 0.00 0.00; O -0.47 0.85 0.07; O 0.99 -1.53 0.88; Ga 0.76 2.22 0.59; Zn 0.73 -0.15 2.36; Zn -2.41 0.37 -0.45; In 2.11 -0.08 -1.48; O 2.43 1.26 0.18; Ga -0.69 -2.29 1.36; O -2.20 -1.77 0.41; Zn -0.27 -0.01 -2.88; O -1.97 -0.55 -2.14; O -0.83 -1.18 2.79; O 0.95 1.83 2.42", "H's_wavenumbers_cm⁻¹": [3590, 1075, 610], "trapped_electrons'_Kohn–Sham_level_eV": {"r²SCAN": -0.75, "HSE06": -1.42, "DD-PBE0": -2.36, "HISS": -1.96, "HSE06, relaxed": -1.42}, "formation_energy_eV": {"r²SCAN": 0.57, "HSE06": 0.35, "DD-PBE0": -0.08, "HISS": 0.09, "HSE06, relaxed": 0.32}, "of_which_the_images'_correction_in_r²SCAN_eV": 0.05, "relaxed_at_+1,_in_r²SCAN_at_the_lower_cutoff": {"over_the_form_given_at_+1_eV": 0.66, "film's_furthest_atom_from_its_first_place_Å": 0.75}}], "level_(+1/−1)_from_the_conduction_edge_eV": {"r²SCAN": 0.71, "HSE06": 0.51, "DD-PBE0": 0.08, "HISS": 0.22, "HSE06, relaxed": 0.47}, "that_level_with_each_form_at_−1_eV": {"searched as H⁻ on metal": {"r²SCAN": 1.01, "HSE06": 0.81, "DD-PBE0": 0.35, "HISS": 0.41, "HSE06, relaxed": 0.77}, "searched as a hydroxyl beside two trapped electrons": {"r²SCAN": 0.71, "HSE06": 0.51, "DD-PBE0": 0.08, "HISS": 0.22, "HSE06, relaxed": 0.47}}, "that_level_with_the_lower_forms_one_hop_away_eV": {"r²SCAN": 0.71, "HSE06": 0.51, "DD-PBE0": 0.08, "HISS": 0.22, "HSE06, relaxed": 0.47}, "stable_charge_at_the_conduction_edge,_before_any_hop": {"r²SCAN": "+1", "HSE06": "+1", "DD-PBE0": "+1", "HISS": "+1", "HSE06, relaxed": "+1"}, "those_methods_agree_on_it": true, "notes": ["In the first form at −1, the film doesn't go back once the defect is undone, but in r²SCAN stays 0.16 eV over where it began."], "note_on_the_runs": "A run of rough relaxations has up to four, with the time of all and the steps of the longest.", "run_times": ["rough r²SCAN relaxations of a search, in our DFT code, 33 runs (171 to 172 atoms): 57 to 547 s each on 8 vCPUs (AMD EPYC).", "relaxations with a learned potential, and not DFT, 2 runs (172 atoms): 4 to 7 s each on one shared H100.", "r²SCAN relaxation and single point, in our DFT code, 4 runs (171 to 172 atoms): 155 to 263 s each on 8 vCPUs (AMD EPYC).", "single points in HSE06, DD-PBE0, HISS, with the search for lower states, in our DFT code, 3 runs (171 to 172 atoms): 40 to 51 s each on one H200.", "HSE06 relaxation and single point, in our DFT code, 3 runs (171 to 172 atoms): 20 to 29 s each on one H200.", "r²SCAN force constants by finite differences, in our DFT code, 3 runs (172 atoms): 253 to 1,088 s each on 8 vCPUs (AMD EPYC, Intel Xeon).", "the molecule H₂ in each method, in our DFT code (2 atoms): 43 s on one H200.", "rough r²SCAN relaxations of a search, in our DFT code, 26 runs (171 to 172 atoms): 213 to 1,688 s each on 4 vCPUs (AMD EPYC, Intel Xeon).", "single points in HSE06, DD-PBE0, HISS, with the search for lower states, in our DFT code (172 atoms): 44 s on one H100.", "HSE06 relaxation and single point, in our DFT code (172 atoms): 34 s on one H100.", "r²SCAN relaxation and single point, in our DFT code (171 atoms): 17 s on one H200.", "single points in r²SCAN, HSE06, DD-PBE0, HISS, with the search for lower states, in our DFT code (171 atoms): 133 s on one H200.", "single points in HSE06, with the search for lower states, in our DFT code (171 atoms): 36 s on one H200."]}